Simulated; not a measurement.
{"formula": "Ga2S3", "space_group": "P6_1", "property": "Seebeck coefficient against doping and temperature", "of": {"carriers": "holes"}, "method": {"name": "Boltzmann equation at a constant relaxation time, on HSE06's bands with spin–orbit coupling, as our own script fitted them to its levels and r²SCAN's", "program": "The DFT code and BoltzTraP2 26.3.1", "known_error": "In our only tests with gaps over 1 eV in r²SCAN, on three oxides and TiCoSb, whose gaps reach 2.2 eV, it fell short of all 14 measured coefficients, typically by a third."}, "notes": ["BoltzTraP2 interpolated the bands from 166 k-points that symmetry leaves distinct, and misses further points near the edges by about 3 meV.", "Each mass is that of one parabolic band with as many holes and the same conductivity or Seebeck coefficient.", "The values without an axis are for grains of all orientations side by side.", "While one sign of carrier conducts, the coefficient depends on how the relaxation time changes with energy, and not on its length. The second set of values has scattering in proportion to the density of states, which in doped crystals missed measurements by more, nearly always falling short, and sometimes had the wrong sign.", "The highest power factor is sought among the dopings of 10¹⁷ to 10²¹ per cm³ that give the coefficient the carriers' own sign, and leave the Fermi level within 0.5 eV of the gap.", "Doping only moves the Fermi level in the static crystal's bands, which is crude at 10²¹ per cm³. Phonon drag and polarons are left out, and whether the crystal can be so doped or so heated isn't calculated.", "The remaining notes are on the crystal's structure and ground state.", "The gap in r²SCAN is typically 20 to 30% too narrow, by our tests."], "caution": "Some of these results are doubtful; see the notes after them.", "values": {"net_doping_per_cm3": [1e+18, 1e+19, 1e+20, 1e+21], "seebeck_coefficient_microvolt_per_K": {"300 K": [600, 403, 216, 68], "600 K": [690, 492, 296, 109], "900 K": [726, 528, 330, 133]}, "seebeck_coefficient_with_scattering_by_density_of_states_microvolt_per_K": {"300 K": [531, 334, 152, 34], "600 K": [634, 436, 243, 79], "900 K": [689, 491, 294, 114]}, "seebeck_coefficient_by_axis_microvolt_per_K": {"a": {"300 K": [607, 410, 221, 47], "600 K": [671, 473, 275, 68], "900 K": [698, 500, 301, 97]}, "c": {"300 K": [599, 402, 215, 72], "600 K": [693, 495, 299, 116], "900 K": [730, 532, 334, 138]}}, "conductivity_over_relaxation_time_1e18_per_ohm_m_s": {"300 K": [0.02, 0.2, 1.8, 15], "600 K": [0.015, 0.15, 1.5, 12], "900 K": [0.012, 0.12, 1.2, 9.8]}, "conductivity_over_relaxation_time_by_axis_1e18_per_ohm_m_s": {"a": {"300 K": [0.0048, 0.047, 0.46, 3.6], "600 K": [0.0035, 0.035, 0.34, 2.4], "900 K": [0.0025, 0.025, 0.24, 1.8]}, "c": {"300 K": [0.049, 0.49, 4.6, 37], "600 K": [0.038, 0.38, 3.7, 31], "900 K": [0.031, 0.31, 3.0, 26]}}, "fermi_level_below_the_valence_band_top_eV": {"300 K": [-0.12, -0.06, 0.01, 0.12], "600 K": [-0.3, -0.18, -0.05, 0.1], "900 K": [-0.5, -0.32, -0.14, 0.07]}, "conductivity_mass_in_electron_masses": {"300 K": [1.4, 1.4, 1.5, 1.9], "600 K": [1.9, 1.9, 1.9, 2.4], "900 K": [2.4, 2.4, 2.4, 2.9]}, "seebeck_mass_in_electron_masses": {"300 K": [2.3, 2.3, 2.4, 2.3], "600 K": [2.3, 2.3, 2.3, 2.0], "900 K": [2.0, 2.0, 2.0, 1.7]}, "highest_power_factor_over_relaxation_time_1e10_W_per_m_K2_s": {"300 K": 10, "600 K": 18, "900 K": 20}, "doping_at_that_power_factor_per_cm3": {"300 K": 4e+20, "600 K": 4e+20, "900 K": 5e+20}, "seebeck_coefficient_at_that_power_factor_microvolt_per_K": {"300 K": 128, "600 K": 176, "900 K": 189}, "gap_of_these_bands_eV": 2.93}, "structure": {"cell": {"a": 6.477, "c": 18.14}, "sites": [["Ga", "6a", 0.0055, 0.3316, 0], ["Ga", "6a", 0.0183, 0.364, 0.6636], ["S", "6a", 0.0014, 0.3457, 0.872], ["S", "6a", 0.0149, 0.3337, 0.5363], ["S", "6a", 0.0138, 0.6744, 0.7113]], "relaxed_in": "r²SCAN", "starting_structure": "a calculated one from the Materials Cloud three-dimensional crystals database, as copied in the data set Massive Atomic Diversity"}, "ground_state": {"method": "r²SCAN", "program": "dft", "energy_above_hull_meV_per_atom": 0, "magnetic_order": "none"}, "notes_on_the_results": {"notes": ["The bands are r²SCAN's, corrected by a fit to HSE06's own levels at 33 k-points. Near the edges the fit misses a point that is left out of it by about 2 meV, on average.", "The bands have a gap of 2.93 eV, against a gap of 2.31 eV in r²SCAN with spin–orbit coupling.", "Within 0.3 eV of their top, the valence bands have maxima at Γ (one valley) and at A (one valley, in one spin–orbit branch, 0.20 eV lower). Valleys with a barrier of under 15 meV between them count as one. Where the coupling parts the spins, a valley that is named for a point may lie beside it.", "In so long a cell, one of the valleys that are listed at Γ and A may be only another's fold along c."]}, "run_times": {"this_property": ["r²SCAN+SOC single point with band energies, 7 runs (30 atoms, 32 k-points): from 30 s (bands at 3 k-points) to 2.4 min (bands at 55 k-points) on 16 vCPUs (AMD EPYC), summing to 11 min.", "Gaussian-process model of a hybrid's correction to the bands, 3 runs: 2 s each on 4 vCPUs (Intel Xeon), summing to 6 s.", "HSE06+SOC single point with band energies, 5 runs (30 atoms, 9 k-points, bands at 6 k-points, light settings): 6.0 to 7.6 min each on 32 vCPUs (AMD EPYC), summing to 34 min.", "BoltzTraP2, band interpolation and Boltzmann transport (30 atoms, 44 bands, 166 irreducible k-points): 5 s on 4 vCPUs (Intel Xeon).", "BoltzTraP2, band interpolation and search for valleys (30 atoms, 44 bands, 166 irreducible k-points): 2 s on 4 vCPUs (Intel Xeon).", "Together these used 21 vCPU-hours."]}}